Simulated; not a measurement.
{"formula": "NpSb", "space_group": "P4/mmm", "property": "orbital make-up of the electronic states", "method": {"name": "r²SCAN+rVV10, with Löwdin's projections of the states", "program": "our DFT code", "known_error": "In our tests on 61 crystals, our DFT code and VASP agreed within 0.05 eV on a centre and 1 point on a share nine times in ten, but another choice of orbitals often changes a share by 10 to 60% of itself, and typically moves a centre by 0.1 eV, or by 0.3 for an early metal's d and 0.7 for a metal's p."}, "notes": ["Our DFT code projects the states on free atoms' orbitals, made orthogonal by Löwdin's method, and our own script averages over energy, so counts and shares are approximate.", "A shell's centre is the mean energy of the middle 80% of its filled states, over all its element's atoms, and its marks are the means around their 10% and 90% points. Its count includes its share of the bonds, so a formally empty shell has one too.", "Energies are from the Fermi level, and states are counted down to −12 eV, or −17 for Np 6d, Sb 5s and Sb 5p. A shell may have gaps between its marks, so its centre is a mean and needn't be a level. Weight in a distant band can pull a mark far out, and the centre too.", "In reality the 5f states of Np are much changed by spin–orbit coupling and by correlation, which are left out, so their figures are only a rough guide.", "Densities of states are of both spins, and are converged to about 5%, except beside narrow peaks and in dips. Those at the Fermi level are averaged over about 0.1 eV, so beside a steep edge they take in its tail.", "The rest of the states lies in shells that aren't named, such as most elements' outer s, or in no orbital, as between the atoms. Most metals' empty p shells aren't projected on, so their neighbours' counts and shares take in part of that weight.", "The d shell of Np is wide enough to take in part of the neighbours' states, so its weight in the filled states and at the Fermi level can be too high.", "These states are calculated without spin–orbit coupling, which would split Sb 5p.", "The remaining notes are on the crystal's structure and ground state.", "A real form can lie above another if it is made at high pressure or temperature. DFT can also misrank two forms, as r²SCAN puts rutile above anatase, and hcp Co above bcc.", "A partly filled 5f shell has several states in r²SCAN, and a calculation can end in one that is up to 0.1 eV per atom above the lowest, with another gap and another ranking of the magnetic orders. In our tests, r²SCAN's volumes for metals with moments on uranium, plutonium or americium ran from 6% too small to 15% too large.", "The ground state's moments on neptunium are the spins alone, without the orbital moments that spin–orbit coupling brings. The real moments on neptunium, and their order, may be quite different, and in many such metals they vanish.", "DFT can miss strong correlation in the 5f bands of neptunium, so the real states at the Fermi level may be quite different.", "r²SCAN+rVV10 can give a metal moments that are too large, or that the real one lacks, and can choose the wrong order."], "caution": "The crystal's structure or ground state is in some doubt; see the notes after the results.", "values": {"filled_shells": {"Np 6d": {"electrons_per_atom": 2.4, "centre_eV": null, "lower_mark_eV": null, "upper_mark_eV": -0.6}, "Np 5f": {"electrons_per_atom": 4.1, "centre_eV": -1.38, "lower_mark_eV": -2.1, "upper_mark_eV": -0.7}, "Sb 5s": {"electrons_per_atom": 1.5, "centre_eV": -9.55, "lower_mark_eV": -10.4, "upper_mark_eV": -6.4}, "Sb 5p": {"electrons_per_atom": 3.3, "centre_eV": -2.89, "lower_mark_eV": -4.6, "upper_mark_eV": -1.0}}, "states_at_the_fermi_level_per_eV_per_atom": 0.71, "mean_states_per_eV_per_atom_in_ranges_from_the_fermi_level": {"−1.5 to 0 eV": 1.36, "−0.3 to 0 eV": 0.62, "0 to 0.3 eV": 0.9, "0 to 1.5 eV": 1.73}, "shares_at_the_fermi_level_percent": {"Np 5f": 40, "Np 6d": 38, "Sb 5p": 17, "Sb 5s": 1, "the rest": 4}, "states_at_the_fermi_level_per_eV_per_atom_of_its_element": {"Np 6d": 0.54, "Np 5f": 0.56, "Sb 5s": 0.017, "Sb 5p": 0.23}}, "structure": {"cell": {"a": 3.997, "c": 3.439}, "sites": [["Np", "1a", 0, 0, 0], ["Sb", "1d", 0.5, 0.5, 0.5]], "relaxed_in": "r²SCAN+rVV10", "starting_structure": "a calculated one from the Materials Project"}, "ground_state": {"method": "r²SCAN+rVV10", "program": "our DFT code", "energy_above_hull_meV_per_atom": 143, "magnetic_order": "ferromagnetic", "kind_of_order_is_decided_in_this_method": false}, "notes_on_the_results": {"notes": ["Part of Np 6d lies far down, among the s bands, which pull its lower mark down to −8.7 eV, and can pull its centre too, which comes out at −3.01 eV, so neither is given as a value.", "Within 1.5 eV of the Fermi level the density of states, per eV and atom and averaged over about 0.1 eV, is highest (3.76) at −1.40 eV. It stays above half of that from −1.63 to −1.18 eV, which reaches beyond those 1.5 eV. Within 1.5 eV of the Fermi level it is lowest (0.61) at −0.15 eV.", "The remaining notes are on the crystal's structure and ground state.", "The crystal lies 143 meV per atom above another structure of this formula, a measured one (COD 1538581) in space group Fm-3m.", "The magnetic order is undecided, since the states that were compared may fill their orbitals differently."]}, "run_times": {"this_property": ["Our DFT code, r²SCAN+rVV10 single point with density of states (8 atoms, 225 k-points, 1,700-point k-mesh for the density of states, spin-polarised): 92 s on 16 vCPUs (AMD EPYC)."]}}